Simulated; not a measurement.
{"formula": "ScZrCo", "space_group": "Cm", "property": "magnetic moments under pressure", "method": {"name": "r²SCAN, from cells of slightly less and more volume with the shape and atoms relaxed, at 0 K", "program": "dft", "known_error": "In our tests of r²SCAN on three strongly magnetic metals, the net moment's fall with pressure was within 12% of the measured one in two of them, but three times too small in YFe₂, and in 29 crystals whose d ln m/d ln V was 1 or more, another meta-GGA found no magnetic order in half, and typically differed by a factor of two in the rest."}, "notes": ["The remaining notes are on the crystal's structure and ground state.", "r²SCAN puts the magnetic metals Cr, Fe and Co too low in energy beside many of their compounds, so one that has been made can seem unstable, most of all where that element is among its competing phases.", "r²SCAN can give a metal moments that are too large, or that the real one lacks, and can choose the wrong order."], "values": {"log_moment_slope_with_log_volume": 2.34, "hydrostatic_bulk_modulus_GPa": 87.7}, "structure": {"cell": {"a": 11.318, "b": 3.283, "c": 7.362, "beta": 123.71}, "sites": [["Sc", "2a", 0, 0, 0], ["Sc", "2a", 0.4344, 0, 0.321], ["Zr", "2a", 0.1839, 0, 0.7759], ["Zr", "2a", 0.7561, 0, 0.4585], ["Co", "2a", 0.4642, 0, 0.6974], ["Co", "2a", 0.7202, 0, 0.0795]], "relaxed_in": "r²SCAN", "starting_structure": "a calculated one from the Alexandria database"}, "ground_state": {"method": "r²SCAN", "program": "dft", "energy_above_hull_meV_per_atom": 78, "magnetic_order": "antiferromagnetic"}, "notes_on_the_results": {"notes": ["With 2% less and more volume (steps of 0.02 in ln V), and the shape and atoms relaxed, in the same magnetic order, the pressure changes by +1.83 and −1.68 GPa, which is a bulk modulus of 87.7 GPa. Each 1% of volume changes a by 0.38%, b by 0.30% and c by 0.36%, and the angles too.", "The integral of the spin density's size, which is 0.56 μB per atom, changes by −4.79% when squeezed and by +4.57% when stretched, so d ln m/d ln V is 2.34.", "The remaining notes are on the crystal's structure and ground state.", "Another structure of this formula, one from our own calculations in space group Pnma, lies 22 meV per atom below the crystal."]}, "run_times": {"this_property": ["r²SCAN relaxation in a fixed cell, 7 runs (12 atoms, 400 k-points, spin-polarised): from 39 s (2 steps) to 1.8 min (4 steps) on 16 vCPUs (AMD EPYC), summing to 10 min."]}}